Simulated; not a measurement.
{"formula": "TaIr3", "space_group": "Pm-3m", "property": "phonon-limited electrical resistivity", "method": {"name": "Harmonic phonons and their coupling to the electrons by linear response in r²SCAN, without spin–orbit coupling, and then the Boltzmann equation, whose result our own script scales to the converged plasma energy", "program": "dft", "known_error": "In our tests it gave 0.35 to 1.6 times the measured resistivities of 37 compounds, and typically 0.85 times."}, "notes": ["The mesh of phonons stands for a supercell 12 Å wide. The electrons' smearing of 0.4 eV, with which the phonons were calculated, can hide a weak charge-density wave. For the sums over the Fermi surface, the phonons and their coupling were interpolated onto a much denser mesh.", "The wire is a square one along an edge of the cubic cell, whose walls scatter every electron diffusely. Wires in other directions may differ: in our two tests on cubic metals, they gave up to 7% more in NiAl, and about twice as much in ReO₃.", "Spin–orbit coupling is left out, which may matter with Ta and Ir.", "In our tests on 20 superconductors, λ in r²SCAN was typically 1.5 times the value inferred from experiment."], "caution": "Some of these results are doubtful; see the notes after them.", "values": {"resistivity_300K_microohm_cm": 7.8, "resistivity_rise_300K_percent_per_K": 0.36, "resistivity_77K_microohm_cm": 1.1, "resistivity_of_8nm_wire_along_best_of_three_axes_300K_microohm_cm": 25, "current_weighted_mean_free_path_300K_nm": 21, "drude_lifetime_300K_fs": 22, "electronic_thermal_conductivity_by_wiedemann_franz_300K_W_per_m_K": 94, "plasma_energy_eV": 5.4, "root_mean_square_fermi_speed_1e6_m_per_s": 0.78, "states_of_both_spins_at_fermi_level_per_eV_per_atom": 0.27, "electron_phonon_coupling_lambda": 0.21, "transport_electron_phonon_coupling": 0.2, "phonon_energy_below_which_half_of_the_transport_coupling_lies_meV": 19, "phonon_energy_below_which_half_of_the_resistivity_at_77K_lies_meV": 18}, "structure": {"cell": {"a": 3.898}, "sites": [["Ta", "1a", 0, 0, 0], ["Ir", "3c", 0, 0.5, 0.5]], "relaxed_in": "r²SCAN", "starting_structure": "a measured one from the Crystallography Open Database"}, "ground_state": {"method": "r²SCAN", "program": "dft", "energy_above_hull_meV_per_atom": 0, "magnetic_order": "none"}, "notes_on_the_results": {"notes": ["In μΩ cm, the resistivity is 1207 times the transport coupling, λ_tr, over the square of the plasma energy in eV, times 0.96 for how fully 300 K excites the phonons, and times 0.98 for the rest: the current favours the states that scatter least, and the bands change within kT of the Fermi level. The rise with temperature and the value at 77 K are by Ziman's formula, which at 77 K lay 10 to 80% above the full Boltzmann equation in our tests.", "The mean free path isn't scaled to the converged plasma energy, and its convergence with the mesh for the Fermi surface wasn't checked. With an eighth of the points on the mesh for the Fermi surface, the resistivity comes out within 1%, and the wire's differs by under 1%. The full mesh's density of states is within 3% of the converged one. The phonons' own mesh wasn't refined. The phonons were calculated directly at none of the wavevectors that would double the primitive cell, so an instability there could be missed."]}, "run_times": {"this_property": ["r²SCAN single point (4 atoms, 128 k-points): 3 s on 4 vCPUs (Intel Xeon 6975P-C).", "r²SCAN relaxation, 2 runs (4 atoms, 2 steps): 4 s (686 k-points) and 11 s (3,456 k-points) on 4 vCPUs (Intel Xeon 6975P-C).", "r²SCAN DFPT electron–phonon coupling with its ground state, Boltzmann resistivity and Eliashberg equations (4 atoms, 9×9×9 k-mesh, 3×3×3 q-mesh, 26×26×26 fine k- and q-mesh): 4.0 min on 16 vCPUs (Intel Xeon).", "Together these used 65 vCPU-minutes."]}}